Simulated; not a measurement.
{"formula": "La3BiAs", "space_group": "Pnma", "property": "magnetic ground state among collinear orders", "method": {"name": "r²SCAN+rVV10", "program": "dft", "known_error": "On metals with no moment on V to Ni or in an f shell in our tests, it told rightly whether a magnet has a net moment or is an antiferromagnet in 4 of 7, gave moments to 7 of 18 that have no magnetic order, and made weak magnets' moments several times too large. Its competing phases and elements may have used any of our builds. Put on one zero, their energies agreed within 0.13 meV per atom in nine of ten, but about one magnetic run in fifty ended in another state."}, "notes": ["The moments are spins alone, and a site's is that within a sphere whose radius is about 0.4 of its atom's shortest bond.", "A label such as La1 counts that element's sites, in the structure's order.", "The values with spin–orbit coupling rest on a further run, with no atom moved and the spins started along c. All the others leave it out.", "r²SCAN+rVV10 can give a metal moments that are too large, or that the real one lacks, and can choose the wrong order."], "caution": "Some of these results are doubtful; see the notes after them.", "structure": {"cell": {"a": 8.924, "b": 4.503, "c": 16.065}, "sites": [["La", "4c", 0.0255, 0.25, 0.1094], ["La", "4c", 0.1492, 0.25, 0.5204], ["La", "4c", 0.3105, 0.25, 0.7803], ["Bi", "4c", 0.4135, 0.25, 0.1785], ["As", "4c", 0.18, 0.25, 0.9453]], "relaxed_in": "r²SCAN+rVV10", "starting_structure": "a calculated one from the Alexandria database"}, "values": {"magnetic_order": "ferromagnetic", "kind_of_order_is_decided_in_this_method": false, "net_moment_μB_per_formula_unit": 0.93, "magnetisation_T": 0.067, "site_moments_μB": {"La1": 0.11, "La2": 0.08, "La3": 0.08}, "spin_polarisation_at_fermi_level_percent": -12, "with_spin_orbit": {"net_spin_moment_μB_per_formula_unit": 0.94}, "without_it_on_the_same_k_points": {"net_spin_moment_μB_per_formula_unit": 0.94}, "list_of_orders": [{"order": "parallel spins", "energy_meV_per_magnetic_atom": 0}, {"order": "no moments", "energy_meV_per_magnetic_atom": 31}]}, "ground_state": {"method": "r²SCAN+rVV10", "program": "dft", "energy_above_hull_meV_per_atom": 44}, "notes_on_the_results": {"notes": ["By their coarse meshes of k-points, the list's energies can be several meV off.", "The polarisation is averaged over about 0.1 eV, and is negative since it favours the minority spin.", "The magnetic order is undecided, since a rougher run with opposed spins, which are slight within the atomic spheres, ended near or below parallel spins and wasn't followed up. The values are for the lowest of the other states.", "No state is clearly lower than this one, of those found from seven collinear starts. The list's distances and energies, per La, are from rougher runs with fewer k-points, on the structure relaxed from parallel spins. With the two compared states relaxed and with the full k-points, the best other state lies 24 meV per La higher. Most of the moment lies outside the spheres of the atoms that count as magnetic, so these energies aren't couplings between those atoms' spins. One rougher run, whose opposed spins are slight within the atomic spheres, ended 0.7 meV per La below parallel spins, and isn't counted among the other states. So parallel spins may lead by less or not at all."]}}